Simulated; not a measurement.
{"formula": "Ti8CoNi3", "space_group": "P4/mmm", "property": "magnetic ground state among collinear orders", "method": {"name": "r²SCAN", "program": "dft", "known_error": "On metals of V to Ni other than oxides and halides in our tests, it told rightly whether a magnet has a net moment or is an antiferromagnet in 82 of 96, made strong magnets' net moments 14% too large on average, and gave moments to 13 of 22 that have no magnetic order. Its competing phases and elements may have used any of our builds. Put on one zero, their energies agreed within 0.13 meV per atom in nine of ten, but about one magnetic run in fifty ended in another state."}, "notes": ["The moments are spins alone, and a site's is that within a sphere whose radius is about 0.4 of its atom's shortest bond.", "A label such as Ti3 counts that element's sites, in the structure's order.", "r²SCAN puts the magnetic metals Cr, Fe and Co too low in energy beside many of their compounds, so one that has been made can seem unstable, most of all where that element is among its competing phases.", "Plain r²SCAN's moments in the antiferromagnetic metals that we tested were about right where the measured ones are large, but 1 to 2 μB too high where those are about 2 μB or less. Plain r²SCAN also gives moments, small or large, to many metals that have no magnetic order."], "caution": "Some of these results are doubtful; see the notes after them.", "values": {"magnetic_order": "antiferromagnetic", "kind_of_order_is_decided_in_this_method": false, "net_moment_μB_per_formula_unit": 0.0, "site_moments_μB": {"Ti3": [0.16, -0.16], "Co": [1.23, -1.23], "Ni2": [0.04, -0.04]}, "list_of_orders": [{"order": "parallel spins", "energy_meV_per_magnetic_atom": 0}, {"order": "the ground state's order (spins opposed in none of the Co–Co pairs at 2.99 Å, none at 4.23 Å and all at 19.31 Å)", "energy_meV_per_magnetic_atom": 0.1}, {"order": "spins opposed in 1/4 of the Co–Co pairs at 2.99 Å, half at 4.23 Å and all at 19.31 Å", "energy_meV_per_magnetic_atom": 47}, {"order": "spins opposed in half of the Co–Co pairs at 2.99 Å, all at 4.23 Å and none at 19.31 Å", "energy_meV_per_magnetic_atom": 50}, {"order": "spins opposed in all of the Co–Co pairs at 2.99 Å, none at 4.23 Å and all at 19.31 Å", "energy_meV_per_magnetic_atom": 103}]}, "structure": {"cell": {"a": 2.994, "c": 19.311}, "sites": [["Ti", "2g", 0, 0, 0.171], ["Ti", "2g", 0, 0, 0.3283], ["Ti", "2h", 0.5, 0.5, 0.0773], ["Ti", "2h", 0.5, 0.5, 0.4213], ["Co", "1a", 0, 0, 0], ["Ni", "1b", 0, 0, 0.5], ["Ni", "2h", 0.5, 0.5, 0.2497]], "relaxed_in": "r²SCAN", "starting_structure": "a guess, made by putting other elements into another crystal's structure, and relaxing or resizing it with learned potentials"}, "ground_state": {"method": "r²SCAN", "program": "dft", "energy_above_hull_meV_per_atom": 4}, "notes_on_the_results": {"notes": ["By their coarse meshes of k-points, the list's energies can be several meV off.", "The magnetic order is undecided, since the lowest states are too close to rank with confidence. One of them has a net moment of 0.7 μB per formula unit, and the values are for another. Spins are parallel out to 19.17 Å, and opposed in all of the Co–Co pairs at 19.31 Å and in all at 19.54 Å. The spins form alternating (001) layers, 19.3 Å apart.", "This is the lowest state found from nine collinear starts. The list's distances and energies, per Co, are from rougher runs with fewer k-points, on the structure relaxed from parallel spins. With the full k-points, and relaxed only where that promised a gain, this state lies 1.2 meV per Co below parallel spins. Relaxing this order promised next to no gain, so its structure is the one to which the parallel start relaxed. The list leaves out further states, from +57 up."]}}